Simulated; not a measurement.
{"film": "amorphous SiO₂ of ordinary density, built by bond switching", "gas": "H₂O", "method": "Plane-wave PAW DFT in VASP 6.6.1, at Γ, in fixed periodic cells with one neutral molecule or atom of the gas. The learned potential PET-MAD-S 1.6, with D3, proposed the sites and paths, and chose the optimiser's steps. Any structure here was then relaxed on r²SCAN+rVV10's own forces, with a cutoff of 400 eV and VASP's standard PAW datasets for most non-metals. Those settings also gave the vibrations, and leave multiple bonds such as N₂'s about 1% too long. Energies are single points at those structures, with more accurate datasets and a cutoff of 600 eV, in r²SCAN+rVV10, rev-vdW-DF2, PBE0-D3(BJ) and r²SCAN. The last lacks long-range dispersion, and any of them may prefer another site or path than the first's. Spin is assumed to be absent. Energies have no zero-point or thermal term, unless they say so.", "cells": "The film is modelled by 5 periodic cells, with no surface, which were chosen from 12 for a low energy and a wide gap. Each was built from chosen groups, with no dangling bond, by Wooten, Winer and Weaire's bond switching on our own rough springs, at a chosen 2.2 g/cm³, so its chemistry is assumed, and a deposited film has more defects. The learned potential PET-MAD-S 1.6 then relaxed each, with or without a brief anneal, and kept whichever of 50 or more local disturbances lowered it, and r²SCAN+rVV10 relaxed it to zero stress. This case tried 5 of them, with their atoms relaxed again in VASP.", "check_against_measurements": "This case has no verdict of its own. r²SCAN+rVV10's medians, with zero-point energy, were compared with measurements by marks that were set beforehand. Plain, melt-quenched amorphous SiO₂ passes, against silica glass. For He, Ne, H₂, O₂, Ar and N₂ the barriers to diffusion are off by 0.11 eV (14%) on average, and the permeabilities, at 200 to 1,000 °C, by a factor of 5. With Kr too, the permeabilities' activation energies are off by 0.16 eV (19%). Ar's barriers are too high, and O₂'s and N₂'s too low. SiO₂ of ordinary density that was built by bond switching is too open: its permeabilities are about 30 times too high, and their activation energies just miss their mark of 25%. A looser set of four barriers to diffusion, whose real films may differ from these cells, is off by 44%, and misses its mark of 35%. He's in amorphous ZrSiO₄ is within 1%, and water's is too low by under 10% in SiO₂ and by about a quarter in porous SiCOH, but H₂'s in hydrogenated carbon is six times too high. Against membranes that probably have pores or defects, with no mark, the activation energies of He and H₂ in SiC:H are six to eight times too high, and in the most methylated SiCOH, He's is about 20% too high and CO₂'s a third of the measured one. So a deposited film may pass a gas far more easily than these cells do.", "known_errors": "These are of the barrier to permeation in r²SCAN+rVV10, with percentages of the values' mean size. A case's cells scatter by 0.42 eV (37%) on average, as a standard deviation, so a median of five is itself rough. In cells of 22 films, nearly all of light elements, eight k-points or single points in a second code (our DFT code) each moved it by under 0.01 eV (under 1%) on average. Relaxing at the final settings moved it by 0.02 eV (1%), mostly through one cell that fell by a fifth. In the learned potential, eight copies of the cell with one molecule lowered it by 0.04 eV (3%) on average, and by up to 0.12 eV, in the 20 that converged. A harder search from another seed gave the same value, to 0.03 eV, in 24 of 28 cells, a lower one in two, a higher one in one, and no path in one. ", "film_alone": {"atoms_in_a_cell": {"Si": 36, "O": 72}, "density_g_per_cm3": 2.24, "median_gap_at_Γ_eV": {"r²SCAN+rVV10": 6.28, "rev-vdW-DF2": 5.5, "PBE0-D3(BJ)": 8.31, "r²SCAN": 6.41}}, "definitions": "A cell's path is the lowest that was found on which the gas can go on without end, in any one direction, through the periodic film. A window is a narrow place between two voids, and a top is a maximum of the energy along a path. The barrier to permeation is the highest top's energy minus the free gas's, and is negative where the whole path lies below that. The barrier to diffusion is that top's energy minus the cell's lowest site's, for a gas that has come to equilibrium among the sites. The gas has to stay whole, with no new covalent bond, though it may bind to a metal's ion, and H₂O, NH₃, HF and H₂ to any cation. Nothing here includes pinholes, cracks, grain boundaries, pores wider than a cell or transport after a reaction, any of which can carry far more in a real film. The potential searched the windows, dropping any hop in which the gas reacts, and it alone shows that a path joins up. DFT converged those of its tops that could be the highest, and their rivals, and then relaxed to both sides of the highest. A ring is a loop of the film's bonds at that top. The gas is followed in straight lines from the top to the minima on both sides, and may cross the smallest ring well before or after the top, which counts only if that ring is still whole. A larger ring is also named if one was found around the gas at the top. A top's lowest vibration is taken for the one along the path, and is left out. The gas's vibrations are harmonic, with the film held. One whose force constant is negative or under 0.05 eV/Å² is listed as soft, and is raised to that wherever it's used. The film's strain energy is that of its atoms as they stand, with the gas taken away, minus the relaxed film's. Two of the film's atoms count as bonded up to 0.33 Å beyond their covalent radii's sum, but not a metal to a metal, Si or Ge, nor two cations that only share an edge. A bond is listed as broken or made only if their distance also changes by more than 0.5 Å.", "cells_with_a_value": 5, "doubts": ["Some of these results are doubtful; see the notes after them."], "median_barrier_to_permeation_eV": {"r²SCAN+rVV10": 0.08, "rev-vdW-DF2": 0.22, "PBE0-D3(BJ)": 0.18, "r²SCAN": 0.27}, "methods_with_dispersion_agree_on_that": {"on_the_sign": true, "spread_eV": 0.14, "as_a_percent_of_r²SCAN+rVV10's": 175}, "median_barrier_to_diffusion_eV": {"r²SCAN+rVV10": 0.7, "rev-vdW-DF2": 0.7, "PBE0-D3(BJ)": 0.67, "r²SCAN": 0.68}, "r²SCAN+rVV10's_medians_with_the_gas's_zero-point_energy_eV": {"permeation": 0.19, "diffusion": 0.7}, "rough_permeability": {"about": "By transition-state theory at each cell's highest top alone: (kT/h) × (q_top/q_gas) × exp(−E/kT) × L²/(3V) ÷ RT. E is the barrier to permeation with no zero-point energy, L the path's repeat and V the cell's volume. q_top is the partition function of the gas's vibrations there, less the lowest, and q_gas the free ideal gas's in a unit volume, both from the bottoms of their wells. Every method takes r²SCAN+rVV10's vibrations. For a dilute gas, the flux through a film is this times the difference in pressure, divided by the thickness. It leaves out other paths and tops, tunnelling, the film's own motion and any change in the film on heating. It's therefore uncertain by a power of ten at best, and by many where the barrier is high, the film is cold or the cells differ. At 25 °C the median cell's lowest site would be half full at about 1e4 Pa, above which the gas isn't dilute and this may not hold.", "median_log10_of_mol_per_m_s_Pa": {"25 °C": {"r²SCAN+rVV10": -18.3, "rev-vdW-DF2": -20.6, "PBE0-D3(BJ)": -19.9, "r²SCAN": -21.4}, "200 °C": {"r²SCAN+rVV10": -17.3, "rev-vdW-DF2": -18.7, "PBE0-D3(BJ)": -18.3, "r²SCAN": -19.2}, "400 °C": {"r²SCAN+rVV10": -16.7, "rev-vdW-DF2": -17.7, "PBE0-D3(BJ)": -17.4, "r²SCAN": -18.1}, "900 °C": {"r²SCAN+rVV10": -15.9, "rev-vdW-DF2": -16.5, "PBE0-D3(BJ)": -16.3, "r²SCAN": -16.7}}, "r²SCAN+rVV10's_in_each_cell": {"25 °C": [-14.7, -21.0, -16.1, -18.3, -25.0], "200 °C": [-14.9, -19.0, -15.8, -17.3, -21.6], "400 °C": [-14.9, -17.8, -15.6, -16.7, -19.8], "900 °C": [-14.7, -16.5, -15.2, -15.9, -17.9]}}, "by_cell": {"cell 1": {"search": "The potential tried 71 windows and relaxed 58 hops among 54 sites, in 41,472 force calls. The path repeats after 12.2 Å. DFT was run at 4 of its 8 tops, and at 8 of rival paths.", "highest_top": {"energy_above_the_free_gas_eV": {"r²SCAN+rVV10": -0.1, "rev-vdW-DF2": 0.03, "PBE0-D3(BJ)": -0.04, "r²SCAN": 0.07}, "r²SCAN+rVV10": {"zero-point_energy_above_the_free_gas's_eV": 0.09, "gas's_wavenumbers_per_cm": [120, 240, 330, 420, 510, 1640, 3730, 3810], "gas's_bonds_Å": [0.966, 0.967], "nearest_contacts_Å": "H···O 1.75, H···O 1.98, H···O 2.36, H···Si 2.66, H···Si 2.73, H···Si 2.73", "gas's_Bader_charge": -0.03, "from_its_centre_to_the_untouched_film's_nearest_atom_Å": 2.47, "film's_largest_move_Å": "O 0.19", "film's_strain_energy_eV": 0.13, "film's_bonds_changed": "none", "gas's_atoms_from_its_centre_Å": "O 0.06 0.03 0.01; H -0.80 0.41 -0.22; H -0.11 -0.91 0.13", "film's_atoms_within_4_Å_of_that_centre": "O 2.15 -1.56 0.03; O -2.28 1.33 -0.42; O -0.11 -2.89 0.18; O 0.31 1.75 2.44; Si 2.83 -0.56 1.11; O 1.94 -0.35 2.47; O 3.04 0.92 0.50; Si 1.49 -3.02 -0.13; Si -2.95 1.52 1.07; Si -1.98 2.46 -1.59; O -2.92 0.24 2.10; O -1.16 1.87 -2.87; Si 1.41 0.94 3.29; O -2.13 2.68 1.84; Si -1.51 -3.59 -0.27; O -1.10 3.63 -0.94; Si -0.64 3.05 2.38; O -2.80 -2.83 0.34"}}, "barrier_to_diffusion_eV": {"r²SCAN+rVV10": 0.45, "rev-vdW-DF2": 0.44, "PBE0-D3(BJ)": 0.4, "r²SCAN": 0.42}, "the_step_across_that_top_in_r²SCAN+rVV10": {"gas's_move_Å": 2.4, "film's_largest_move_Å": 0.2, "smallest_ring_found_that_the_gas_passes_through": "Si₁₁O₁₁", "top_above_the_minima_on_its_two_sides,_at_the_relaxations'_settings_eV": [0.06, 0.23]}}, "cell 2": {"search": "The potential tried 71 windows and relaxed 48 hops among 49 sites, in 35,023 force calls. The path repeats after 11.5 Å. DFT was run at 3 of its 5 tops, and at 2 of rival paths.", "highest_top": {"energy_above_the_free_gas_eV": {"r²SCAN+rVV10": 0.25, "rev-vdW-DF2": 0.37, "PBE0-D3(BJ)": 0.39, "r²SCAN": 0.47}, "r²SCAN+rVV10": {"it_is": "a converged saddle", "zero-point_energy_above_the_free_gas's_eV": 0.1, "gas's_wavenumbers_per_cm": [210, 250, 310, 410, 600, 1630, 3700, 3820], "gas's_bonds_Å": [0.967, 0.969], "nearest_contacts_Å": "H···O 1.80, H···O 2.35, H···O 2.50, H···O 2.60, H···Si 2.60, O···O 2.61", "gas's_Bader_charge": -0.01, "from_its_centre_to_the_untouched_film's_nearest_atom_Å": 2.33, "film's_largest_move_Å": "O 0.34", "film's_strain_energy_eV": 0.35, "film's_bonds_changed": "none", "gas's_atoms_from_its_centre_Å": "O -0.05 -0.04 0.00; H 0.87 -0.29 0.11; H -0.02 0.92 -0.16", "film's_atoms_within_4_Å_of_that_centre": "O -0.20 2.37 0.88; O 1.39 -0.63 -2.16; O -0.98 -2.48 0.11; O 0.59 0.33 2.62; O -1.15 -1.04 -2.32; Si -0.35 1.64 2.32; Si 0.05 -0.12 -2.90; O -0.12 1.47 -2.59; Si -1.27 -2.42 -1.47; Si 0.12 -1.21 2.98; O -1.44 -1.40 2.61; O 0.79 -2.41 2.11; O -1.91 1.19 2.43; Si -0.05 -3.38 1.09; O 3.37 -1.28 -0.58; Si 2.68 -1.56 -2.02; Si -2.56 -0.27 2.74; Si -0.30 3.89 0.31; O -0.75 3.70 -1.24"}}, "barrier_to_diffusion_eV": {"r²SCAN+rVV10": 0.86, "rev-vdW-DF2": 0.87, "PBE0-D3(BJ)": 0.91, "r²SCAN": 0.87}, "the_step_across_that_top_in_r²SCAN+rVV10": {"gas's_move_Å": 2.9, "film's_largest_move_Å": 0.5, "smallest_ring_found_that_the_gas_passes_through": "Si₇O₇", "top_above_the_minima_on_its_two_sides,_at_the_relaxations'_settings_eV": [0.06, 0.37]}}, "cell 3": {"search": "The potential tried 71 windows and relaxed 50 hops among 57 sites, in 39,434 force calls. The path repeats after 11.6 Å. DFT was run at 4 of its 5 tops, and at 1 of rival paths.", "highest_top": {"energy_above_the_free_gas_eV": {"r²SCAN+rVV10": -0.03, "rev-vdW-DF2": 0.12, "PBE0-D3(BJ)": 0.11, "r²SCAN": 0.18}, "r²SCAN+rVV10": {"it_is": "a converged saddle", "zero-point_energy_above_the_free_gas's_eV": 0.09, "gas's_wavenumbers_per_cm": [200, 260, 280, 410, 500, 1640, 3730, 3800], "gas's_bonds_Å": [0.968, 0.969], "nearest_contacts_Å": "H···O 1.85, H···O 2.06, H···O 2.37, H···O 2.45, H···O 2.62, H···Si 2.68", "gas's_Bader_charge": -0.02, "from_its_centre_to_the_untouched_film's_nearest_atom_Å": 2.4, "film's_largest_move_Å": "O 0.28", "film's_strain_energy_eV": 0.22, "film's_bonds_changed": "none", "gas's_atoms_from_its_centre_Å": "O -0.06 -0.02 0.00; H 0.43 0.42 -0.71; H 0.57 -0.07 0.73", "film's_atoms_within_4_Å_of_that_centre": "O 2.28 0.50 1.21; O -0.32 0.67 -2.60; O -2.10 1.56 -0.83; O 1.40 -2.29 0.74; Si -1.87 0.54 -2.07; O -1.25 -2.53 0.34; O -2.22 -0.97 -1.72; Si -0.01 -2.76 1.33; O 0.11 3.02 -0.62; O 2.71 1.03 -1.36; O -0.28 -1.92 2.70; Si -1.99 -2.44 -1.09; Si 3.32 0.31 -0.05; Si -1.47 3.05 -0.97; Si 2.24 1.83 2.16; O -1.10 2.92 1.98; O 0.98 1.69 3.16; O 3.55 -1.27 -0.23; O 2.02 3.13 1.24; Si 2.99 -2.52 0.65"}}, "barrier_to_diffusion_eV": {"r²SCAN+rVV10": 0.53, "rev-vdW-DF2": 0.59, "PBE0-D3(BJ)": 0.59, "r²SCAN": 0.55}, "the_step_across_that_top_in_r²SCAN+rVV10": {"gas's_move_Å": 4.0, "film's_largest_move_Å": 0.3, "smallest_ring_found_that_the_gas_passes_through": "Si₇O₇", "larger_ring_found_around_the_gas_at_the_top": "Si₈O₈", "top_above_the_minima_on_its_two_sides,_at_the_relaxations'_settings_eV": [0.23, 0.33]}}, "cell 4": {"search": "The potential tried 71 windows and relaxed 14 hops among 52 sites, in 17,362 force calls. The path repeats after 12.3 Å. DFT was run at 1 of its 6 tops, and at 1 of rival paths.", "highest_top": {"energy_above_the_free_gas_eV": {"r²SCAN+rVV10": 0.08, "rev-vdW-DF2": 0.22, "PBE0-D3(BJ)": 0.18, "r²SCAN": 0.27}, "r²SCAN+rVV10": {"it_is": "a converged saddle", "zero-point_energy_above_the_free_gas's_eV": 0.11, "gas's_wavenumbers_per_cm": [260, 300, 330, 400, 520, 1630, 3740, 3840], "gas's_bonds_Å": [0.964, 0.967], "nearest_contacts_Å": "H···O 1.72, H···O 1.86, H···O 2.30, H···O 2.52, O···O 2.59, H···Si 2.63", "gas's_Bader_charge": -0.02, "from_its_centre_to_the_untouched_film's_nearest_atom_Å": 2.37, "film's_largest_move_Å": "O 0.30", "film's_strain_energy_eV": 0.28, "film's_bonds_changed": "none", "gas's_atoms_from_its_centre_Å": "O 0.03 0.04 0.04; H -0.45 -0.76 0.27; H -0.08 0.14 -0.91", "film's_atoms_within_4_Å_of_that_centre": "O 0.57 0.08 -2.51; O -0.33 0.13 2.63; O 1.05 2.16 1.13; O -1.15 -2.04 1.43; O -1.18 -2.49 -1.07; Si 0.63 1.42 2.52; O 2.17 1.78 -1.32; Si 2.41 2.05 0.24; Si -0.67 -1.42 2.85; Si 2.09 0.67 -2.46; Si -1.79 -3.03 0.34; O 1.46 -3.03 -1.19; O 3.39 0.94 0.98; Si 0.04 -3.09 -1.96; Si -0.16 -0.78 -3.67; O 3.17 -0.49 -2.13; O -1.74 -0.58 -3.45; O 2.05 0.97 3.19"}}, "barrier_to_diffusion_eV": {"r²SCAN+rVV10": 0.7, "rev-vdW-DF2": 0.7, "PBE0-D3(BJ)": 0.67, "r²SCAN": 0.68}, "the_step_across_that_top_in_r²SCAN+rVV10": {"gas's_move_Å": 3.8, "film's_largest_move_Å": 0.3, "smallest_ring_found_that_the_gas_passes_through": "Si₇O₇", "top_above_the_minima_on_its_two_sides,_at_the_relaxations'_settings_eV": [0.67, 0.42]}}, "cell 5": {"search": "The potential tried 72 windows and relaxed 62 hops among 56 sites, in 43,098 force calls. The path repeats after 11.9 Å. DFT was run at 1 of its 7 tops, and at 2 of rival paths.", "highest_top": {"energy_above_the_free_gas_eV": {"r²SCAN+rVV10": 0.46, "rev-vdW-DF2": 0.59, "PBE0-D3(BJ)": 0.53, "r²SCAN": 0.65}, "r²SCAN+rVV10": {"it_is": "a converged saddle", "zero-point_energy_above_the_free_gas's_eV": 0.12, "gas's_wavenumbers_per_cm": [240, 370, 430, 530, 600, 1640, 3650, 3780], "gas's_bonds_Å": [0.967, 0.969], "nearest_contacts_Å": "H···O 1.60, H···O 1.85, O···O 2.48, O···O 2.54, O···Si 2.54, H···Si 2.61", "gas's_Bader_charge": -0.03, "from_its_centre_to_the_untouched_film's_nearest_atom_Å": 1.98, "film's_largest_move_Å": "O 0.57", "film's_strain_energy_eV": 0.73, "film's_bonds_changed": "none", "gas's_atoms_from_its_centre_Å": "O -0.06 0.03 0.01; H 0.47 -0.46 0.66; H 0.41 -0.03 -0.84", "film's_atoms_within_4_Å_of_that_centre": "O -1.94 -0.44 1.55; O 1.16 -0.16 -2.24; Si -2.59 -0.13 0.11; O -2.19 1.03 -0.94; O 0.52 -0.56 2.50; Si -1.03 -0.16 2.81; O 1.67 -2.46 -1.02; O -2.82 -1.54 -0.68; Si 2.14 -1.44 -2.20; Si -1.81 2.07 -2.09; Si 0.75 1.05 -3.26; O -0.83 1.32 -3.15; O -1.01 1.42 3.16; O -1.03 3.37 -1.50; Si 1.58 -1.40 3.38"}}, "barrier_to_diffusion_eV": {"r²SCAN+rVV10": 1.09, "rev-vdW-DF2": 1.08, "PBE0-D3(BJ)": 1.08, "r²SCAN": 1.07}, "the_step_across_that_top_in_r²SCAN+rVV10": {"gas's_move_Å": 3.9, "film's_largest_move_Å": 0.7, "smallest_ring_found_that_the_gas_passes_through": "Si₈O₈", "top_above_the_minima_on_its_two_sides,_at_the_relaxations'_settings_eV": [0.43, 0.87]}}}, "notes_on_the_results": {"doubts": ["The search in cell 1 stopped at its limit, so a lower path is more likely to have been missed there."]}, "run_times": ["r²SCAN+rVV10 relaxation and vibrations of the free gas, in VASP (3 atoms): 507 s on 16 vCPUs (Intel Xeon).", "single points in r²SCAN+rVV10, then rev-vdW-DF2, then r²SCAN, then PBE0-D3(BJ), in VASP, 16 runs (3 to 111 atoms): 158 to 1,746 s each on 16 vCPUs (AMD EPYC, Intel Xeon).", "r²SCAN+rVV10 relaxation of the film alone, in VASP, 7 runs (108 atoms): 242 to 429 s each on 16 vCPUs (AMD EPYC, Intel Xeon).", "the search for sites and paths with the learned potential PET-MAD-S 1.6, 5 runs (111 atoms): 1,998 to 10,466 s each on 16 vCPUs (AMD EPYC, Intel Xeon).", "r²SCAN+rVV10 relaxation of the gas at a site, in VASP, 20 runs (111 atoms): 145 to 512 s each on 16 vCPUs (AMD EPYC, Intel Xeon).", "r²SCAN+rVV10 search for the saddle at a top, in VASP, 27 runs (111 atoms): 315 to 2,478 s each on 16 vCPUs (AMD EPYC, Intel Xeon).", "r²SCAN+rVV10 relaxations from both sides of the highest top, in VASP, 5 runs (111 atoms): 878 to 1,492 s each on 16 vCPUs (AMD EPYC, Intel Xeon).", "single points in r²SCAN+rVV10, in VASP, 10 runs (108 atoms): 200 to 364 s each on 16 vCPUs (AMD EPYC, Intel Xeon).", "r²SCAN+rVV10 vibrations of the gas in the held film, in VASP, 10 runs (111 atoms): 878 to 1,538 s each on 16 vCPUs (AMD EPYC, Intel Xeon)."]}